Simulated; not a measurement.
{"formula": "NaAgGaF6", "space_group": "P4_2nm", "property": "orbital make-up of the electronic states", "method": {"name": "r²SCAN, with Löwdin's projections of the states", "program": "our DFT code", "known_error": "In our tests on 61 crystals, our DFT code and VASP agreed within 0.05 eV on a centre and 1 point on a share nine times in ten, but another choice of orbitals often changes a share by 10 to 60% of itself, and typically moves a centre by 0.1 eV, or by 0.3 for an early metal's d and 0.7 for a metal's p."}, "notes": ["Our DFT code projects the states on free atoms' orbitals, made orthogonal by Löwdin's method, and our own script averages over energy, so counts and shares are approximate.", "A shell's centre is the mean energy of the middle 80% of its filled states, over all its element's atoms, and its marks are the means around their 10% and 90% points. Its count includes its share of the bonds, so a formally empty shell has one too.", "What a shell has below the lowest energy that is counted, as in the 2s bands of N, O and F, is left out, so its count can be short.", "Energies are from the valence-band top, and states are counted down to −12 eV, or −17 for Ga 4s. A shell may have gaps between its marks, so its centre is a mean and needn't be a level. Weight in a distant band can pull a mark far out, and the centre too.", "The shares of the highest filled and the lowest empty state are means over any states that are degenerate with them. Those within 0.3 eV can differ, since a flatter band nearby can outweigh that state.", "The rest of the states lies in shells that aren't named, such as most elements' outer s, or in no orbital, as between the atoms. Most metals' empty p shells aren't projected on, so their neighbours' counts and shares take in part of that weight.", "The remaining notes are on the crystal's structure and ground state.", "r²SCAN can choose the wrong magnetic order, or give one to a crystal that really has none."], "caution": "The crystal's structure or ground state is in some doubt; see the notes after the results.", "structure": {"cell": {"a": 4.835, "c": 9.979}, "sites": [["Na", "2a", 0, 0, 0], ["Ag", "2a", 0, 0, 0.3273], ["Ga", "2a", 0, 0, 0.662], ["F", "4c", 0.1856, 0.1856, 0.5234], ["F", "4c", 0.1921, 0.1921, 0.8104], ["F", "4c", 0.2284, 0.2284, 0.166]], "relaxed_in": "r²SCAN", "starting_structure": "a calculated one from the Alexandria database"}, "values": {"filled_shells": {"Ag 4d": {"electrons_per_atom": 9.3, "centre_eV": -2.33, "lower_mark_eV": -4.5, "upper_mark_eV": -0.5}, "Ga 4s": {"electrons_per_atom": 0.4, "centre_eV": -6.29, "lower_mark_eV": -6.6, "upper_mark_eV": -4.8}, "Ga 4p": {"electrons_per_atom": 0.5, "centre_eV": -4.22, "lower_mark_eV": -5.1, "upper_mark_eV": -2.3}, "F 2p": {"electrons_per_atom": 5.6, "centre_eV": -2.91, "lower_mark_eV": -5.0, "upper_mark_eV": -1.4}}, "shares_within_0.3_eV_of_the_valence_band_top_percent": {"Ag 4d": 56, "F 2p": 41, "Ga 4p": 1, "the rest": 2}, "shares_within_0.3_eV_of_the_conduction_band_bottom_percent": {"Ag 4d": 62, "F 2p": 34, "the rest": 3}, "shares_of_the_highest_filled_state_percent": {"Ag 4d": 55, "F 2p": 42, "the rest": 2}, "shares_of_the_lowest_empty_state_percent": {"Ag 4d": 63, "F 2p": 33, "Ga 4s": 1, "the rest": 3}}, "ground_state": {"method": "r²SCAN", "program": "our DFT code", "energy_above_hull_meV_per_atom": 39, "magnetic_order": "antiferromagnetic"}, "notes_on_the_results": {"notes": ["The remaining notes are on the crystal's structure and ground state.", "Without a U, the gap in r²SCAN of a compound with moments on an open d shell can be several times too narrow."]}, "run_times": {"this_property": ["Our DFT code, r²SCAN single point with density of states (36 atoms, 54 k-points, 432-point k-mesh for the density of states, spin-polarised): 4.6 min on 16 vCPUs (Intel Xeon)."]}}